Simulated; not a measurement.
{"formula": "NbIr", "space_group": "P4/mmm", "property": "the elastic constants, and the bulk, shear and Young's moduli", "method": {"name": "small strains, starting from the crystal as relaxed in vdW-DF-cx", "program": "VASP 6.6.1", "run_in": "vdW-DF-cx", "as_run": ["VASP strained the relaxed crystal, in vdW-DF-cx."], "in_general": "The cell is strained slightly along each independent direction, its atoms are relaxed, and the elastic constants are read from the stresses, in the ground state's own method and magnetic order. The moduli are Hill's means for a dense polycrystal at 0 K. They say how a perfect crystal gives at first, and nothing of when it yields or breaks. Our DFT code, VASP or ABINIT gives the forces and stresses, and our own scripts fit the constants to them. Outside our DFT code they also relax the atoms, and they correct VASP's stress for its cutoff."}, "notes": ["VASP strained the relaxed crystal, in vdW-DF-cx."], "structure": {"cell": {"a": 2.845, "c": 3.862}, "sites": [["Nb", "1a", 0, 0, 0], ["Ir", "1d", 0.5, 0.5, 0.5]], "relaxed_in": "vdW-DF-cx", "starting_structure": "a measured one from the Crystallography Open Database"}, "values": {"bulk_modulus_in_GPa": 281, "shear_modulus_in_GPa": 115, "Young's_modulus_in_GPa": 303}, "notes_on_the_results": {"notes": ["Elastic constants in GPa (atoms relaxed under strains of about 2%, x along a and y in the plane of a and b): C₁₁ = 470, C₁₂ = 146, C₁₃ = 208, C₃₃ = 471, C₄₄ = 145, C₆₆ = 51.3.", "A polycrystal, by Hill's mean: bulk modulus 281 GPa, shear modulus 115 GPa, Young's modulus 303 GPa, Poisson's ratio 0.32."]}, "run_times": {"this_calculation": ["The learned potential PET-OMat, finite-difference Hessian to precondition DFT's relaxation, 4 runs (2 atoms): 1 s each on 4 vCPUs (Intel Xeon), summing to 4 s.", "VASP, vdW-DF-cx relaxation in a fixed cell for the elastic constants, 4 runs (2 atoms, 17,661 k-points, 1 step): 3.3 to 26 min each on 16 vCPUs (AMD EPYC), summing to 54 min.", "Together these used 14 vCPU-hours."]}}